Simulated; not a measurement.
{"material": "amorphous SiO₂/largely crystalline HfO₂ with an oxide layer of 75% Ce and 25% Ta", "family": "dipole layers between amorphous silica and largely crystalline hafnia", "design": {"dopant": "Ce", "codopant": "Ta", "share": 25}, "added_cations_1e14_per_cm2": {"Ce": 5.44, "Ta": 1.81}, "method": "Learned potentials made this structure. NEP89 quenched the two films, and PET-MAD relaxed them, and then, with every mass set to 25 u, melted the middle of the stack at 5000 K, held it at 3200 K for 4.5 ps, cooled it to 1400 K in 9 ps and then to 100 K, and relaxed it. r²SCAN at 500 eV (PAW, Γ point, dipole correction) then relaxed it for up to 12 steps, towards 0.12 eV/Å. Atoms tagged 0 stayed where the potentials put them, and those tagged 2 moved as one body. The undoped stacks' and crystalline oxides' values were calculated beforehand in the DFT code, with the same PAW files. A threshold shift is the vacuum step of a blank, which is the same stack with a layer of HfO₂, less this stack's.", "check_against_measurements": "This method missed its check: for six elements, differences between mean shifts were 0.32 V off, where 0.25 was allowed and predicting no change gives 0.44. That supports a large change's direction, and not its size. The other quantities are unchecked. No measured shift was compared for Ce.", "limits": "There is no silicon channel, gate metal or fixed charge, and the layer was put at the interface by hand. The potentials have no explicit long-range electrostatics. PET-MAD's energies favour large dipoles more than r²SCAN's do, so it probably exaggerates differences between layers. The slab's free faces can set its gap. The melt's height is fixed by an assumed volume for each oxide, which the added thickness mostly repeats.", "note": "This is one small glass. Its step scatters from glass to glass by 0.6 to 1.2 V, depending on the layer, so only the mean of many is a prediction. A state's shares are as the DFT code divides it among the atoms, and another division would give other shares.", "zero_of_the_shifts": "The blank only adds HfO₂ to HfO₂, which should shift nothing, yet its vacuum step lies 0.26 ± 0.05 V from that of the stack with no layer, for an unknown cause. So the zero of these shifts is unsure by about that much, and those from the blank were mostly more negative than the measured ones.", "threshold_shift_of_all_cells_V": {"mean": -0.373, "standard_error": 0.055, "cells": 120, "mean_from_the_stack_with_no_layer": -0.098}, "r2SCAN": {"vacuum_step_hafnia_less_silica_eV": -1.337, "slab_gap_eV": 1.173, "highest_filled_state_shares": {"O": 0.95, "Si": 0.0, "Hf": 0.05, "Ta": 0.0, "Ce": 0.0}, "lowest_empty_state_shares": {"O": 0.04, "Si": 0.0, "Hf": 0.0, "Ta": 0.0, "Ce": 0.96}, "threshold_shift_V": -0.307, "largest_force_left_eV_per_angstrom": 0.118, "dopants": {"Ce": {"effective_coordination_number": 5.32, "oxygen_bond_angstrom": 2.247, "share_of_its_oxygens_on_Si": 0.34, "share_of_its_oxygens_on_Hf": 0.52}, "Ta": {"effective_coordination_number": 4.34, "oxygen_bond_angstrom": 1.873, "share_of_its_oxygens_on_Si": 0.22, "share_of_its_oxygens_on_Hf": 0.33}}, "Si_O_Si_bridges": 43, "oxygens_on_one_Si": 10, "O_O_bonds": 0}, "structure_from_the_learned_potentials": {"cell_angstrom": [10.5, 10.5, 29.0], "elements": "O Si Si O O Si Si O O Si O O Si O O O O O Si O O O O O O O O O Si O O Si O O O Si Si O O O Si O O O Si O O Si O O Si Si Si O Si O O O O Si O O Si Si Si O Si Si O O O O O O Hf O Hf Hf O O O O Hf Hf O Hf O O O O O O Hf Hf O O Hf Hf O O Hf O O Hf Hf O O O O Hf Hf O O Hf O O Hf O O O O O Hf O O Hf O Hf O Hf O O O O Hf O O O Hf O O O O Hf Ta O O O Ce O Ce Ta Ce O Ce O O Ce O Ce O O O O O O O O O", "tags": "0111010000010110100011110101010100000000111101111010001110010101110110011122112221212211122212112211221222211112112111221212121112222212112211211111111111111111111111111", "positions_angstrom": [[0.079, 10.281, 7.372], [6.769, 0.983, 10.87], [7.548, 5.305, 10.516], [0.789, 3.835, 9.55], [1.404, 2.57, 7.168], [6.449, 3.018, 8.781], [5.028, 10.358, 6.736], [2.867, 2.865, 5.058], [10.083, 4.404, 7.392], [9.795, 4.608, 5.78], [2.537, 8.238, 8.14], [7.155, 1.759, 9.525], [1.362, 2.436, 5.547], [10.432, 0.047, 11.59], [3.384, 2.97, 11.554], [9.0, 10.304, 5.213], [1.125, 6.335, 9.753], [5.268, 10.115, 8.316], [1.043, 3.939, 7.968], [8.203, 4.44, 5.429], [8.899, 9.403, 9.453], [9.049, 8.418, 11.883], [9.163, 5.554, 10.334], [0.75, 8.747, 9.977], [4.459, 1.349, 6.433], [0.174, 3.395, 14.169], [0.972, 0.906, 5.156], [4.414, 8.264, 9.977], [0.024, 10.211, 5.735], [0.717, 4.916, 11.918], [4.045, 9.175, 6.203], [4.291, 2.062, 10.635], [6.815, 3.069, 7.212], [0.403, 8.743, 5.213], [2.076, 5.134, 7.573], [9.358, 0.05, 8.424], [3.682, 5.298, 7.795], [0.218, 3.483, 5.02], [10.279, 6.094, 5.33], [7.656, 1.917, 5.094], [4.897, 6.779, 10.461], [2.604, 4.461, 13.776], [7.252, 4.541, 11.903], [4.899, 2.762, 9.289], [0.621, 7.326, 5.954], [4.143, 5.686, 9.405], [8.135, 0.82, 11.669], [4.823, 9.797, 9.824], [6.173, 10.001, 10.709], [2.228, 7.192, 5.743], [1.018, 4.57, 13.445], [4.264, 2.882, 5.904], [7.805, 0.562, 5.958], [8.265, 0.832, 7.503], [9.65, 1.379, 11.043], [3.822, 0.517, 10.289], [7.078, 4.384, 9.281], [6.435, 10.212, 5.954], [4.238, 3.925, 7.162], [4.886, 7.705, 13.536], [4.31, 6.599, 7.042], [4.573, 6.861, 12.09], [3.308, 7.849, 6.752], [0.246, 5.131, 10.408], [1.156, 7.67, 8.842], [9.84, 1.261, 9.438], [7.058, 3.302, 5.641], [9.908, 9.177, 10.777], [6.522, 6.583, 10.371], [5.545, 3.432, 5.025], [0.199, 7.421, 7.538], [9.679, 2.831, 11.635], [9.828, 7.182, 20.347], [4.724, 5.545, 18.336], [4.329, 3.723, 22.454], [0.447, 3.726, 23.929], [5.963, 8.937, 19.863], [3.468, 7.15, 18.677], [5.744, 5.478, 21.972], [3.215, 5.473, 22.166], [2.889, 0.222, 23.977], [7.284, 5.288, 18.038], [6.993, 1.972, 23.555], [0.737, 5.447, 19.805], [8.466, 5.473, 22.167], [6.994, 8.971, 23.555], [4.963, 6.505, 14.672], [9.726, 8.568, 14.512], [8.84, 3.436, 16.302], [8.138, 7.221, 23.978], [5.698, 3.726, 23.927], [5.742, 1.976, 21.969], [3.398, 3.724, 18.49], [1.744, 8.97, 23.556], [2.24, 2.038, 18.235], [7.211, 3.742, 20.05], [1.744, 5.472, 23.557], [4.33, 7.223, 22.456], [9.863, 8.772, 18.337], [0.687, 5.974, 14.212], [1.743, 1.972, 23.555], [0.448, 0.226, 23.928], [9.889, 3.579, 20.193], [9.581, 3.723, 22.455], [9.58, 7.224, 22.455], [0.447, 7.227, 23.931], [0.493, 1.976, 21.971], [1.209, 0.595, 15.044], [1.852, 10.46, 19.555], [8.553, 7.154, 18.549], [6.041, 5.39, 19.869], [3.216, 8.972, 22.167], [0.504, 6.872, 16.545], [9.984, 1.822, 15.721], [8.139, 0.221, 23.977], [2.165, 5.444, 18.227], [8.653, 3.646, 18.404], [4.617, 3.751, 20.278], [2.888, 7.22, 23.979], [3.215, 1.974, 22.166], [7.144, 7.112, 20.024], [8.465, 8.973, 22.167], [3.537, 0.424, 18.509], [2.89, 3.722, 23.98], [1.83, 7.366, 19.83], [9.579, 0.224, 22.454], [4.391, 8.994, 18.581], [6.074, 2.002, 19.867], [10.101, 1.996, 18.036], [4.329, 0.223, 22.454], [5.697, 0.227, 23.927], [0.495, 5.477, 21.972], [8.466, 1.974, 22.165], [5.697, 7.226, 23.93], [0.548, 8.958, 19.917], [0.494, 8.976, 21.971], [1.893, 3.73, 20.012], [3.853, 1.281, 14.055], [6.994, 5.472, 23.556], [5.744, 8.976, 21.972], [4.649, 7.174, 20.38], [7.408, 2.008, 18.272], [8.14, 3.722, 23.979], [0.776, 1.971, 19.73], [9.748, 6.866, 15.247], [4.569, 0.341, 20.322], [7.055, 0.175, 20.056], [3.542, 10.436, 16.514], [8.401, 3.497, 13.407], [8.22, 7.063, 16.443], [4.388, 3.309, 13.534], [2.928, 10.404, 14.823], [8.237, 9.64, 13.549], [9.912, 0.265, 20.289], [8.495, 0.115, 18.292], [4.758, 2.056, 18.327], [3.19, 7.53, 16.734], [2.538, 5.855, 15.871], [6.292, 8.577, 13.55], [6.687, 5.476, 15.852], [6.258, 3.758, 14.526], [8.453, 5.552, 14.423], [5.643, 1.869, 11.654], [3.624, 8.77, 13.917], [7.214, 8.813, 18.237], [3.548, 4.098, 16.386], [8.933, 0.231, 16.234], [9.79, 5.439, 18.437], [8.731, 1.489, 14.122]]}, "structure_after_r2SCAN": {"cell_angstrom": [10.5, 10.5, 29.0], "elements": "O Si Si O O Si Si O O Si O O Si O O O O O Si O O O O O O O O O Si O O Si O O O Si Si O O O Si O O O Si O O Si O O Si Si Si O Si O O O O Si O O Si Si Si O Si Si O O O O O O Hf O Hf Hf O O O O Hf Hf O Hf O O O O O O Hf Hf O O Hf Hf O O Hf O O Hf Hf O O O O Hf Hf O O Hf O O Hf O O O O O Hf O O Hf O Hf O Hf O O O O Hf O O O Hf O O O O Hf Ta O O O Ce O Ce Ta Ce O Ce O O Ce O Ce O O O O O O O O O", "tags": "0111010000010110100011110101010100000000111101111010001110010101110110011122112221212211122212112211221222211112112111221212121112222212112211211111111111111111111111111", "positions_angstrom": [[0.079, 10.281, 7.372], [6.88, 0.888, 10.859], [7.67, 5.219, 10.545], [0.83, 3.782, 9.538], [1.404, 2.57, 7.168], [6.491, 2.962, 8.804], [5.028, 10.358, 6.736], [2.867, 2.865, 5.058], [10.083, 4.404, 7.392], [9.795, 4.608, 5.78], [2.537, 8.238, 8.14], [7.17, 1.655, 9.492], [1.362, 2.436, 5.547], [10.555, 0.008, 11.547], [3.523, 2.776, 11.803], [9.0, 10.304, 5.213], [1.202, 6.295, 9.733], [5.268, 10.115, 8.316], [1.043, 3.939, 7.968], [8.203, 4.44, 5.429], [8.937, 9.395, 9.459], [9.107, 8.416, 11.878], [9.281, 5.519, 10.39], [0.784, 8.685, 9.979], [4.459, 1.349, 6.433], [0.54, 3.038, 14.014], [0.972, 0.906, 5.156], [4.531, 8.19, 9.974], [0.024, 10.211, 5.735], [0.947, 4.794, 11.852], [4.045, 9.175, 6.203], [4.42, 1.988, 10.769], [6.815, 3.069, 7.212], [0.403, 8.743, 5.213], [2.076, 5.134, 7.573], [9.358, 0.05, 8.424], [3.682, 5.298, 7.795], [0.218, 3.483, 5.02], [10.279, 6.094, 5.33], [7.656, 1.917, 5.094], [5.022, 6.688, 10.404], [2.847, 4.367, 13.718], [7.423, 4.473, 11.953], [4.957, 2.767, 9.414], [0.621, 7.326, 5.954], [4.205, 5.635, 9.381], [8.254, 0.775, 11.651], [4.921, 9.736, 9.836], [6.298, 9.904, 10.693], [2.228, 7.192, 5.743], [1.272, 4.293, 13.324], [4.264, 2.882, 5.904], [7.805, 0.562, 5.958], [8.265, 0.832, 7.503], [9.749, 1.326, 11.027], [3.949, 0.449, 10.377], [7.242, 4.256, 9.331], [6.435, 10.212, 5.954], [4.238, 3.925, 7.162], [5.123, 7.391, 13.485], [4.31, 6.599, 7.042], [4.752, 6.67, 12.033], [3.308, 7.849, 6.752], [0.353, 5.086, 10.401], [1.179, 7.633, 8.828], [9.874, 1.252, 9.422], [7.058, 3.302, 5.641], [9.966, 9.158, 10.758], [6.647, 6.484, 10.311], [5.545, 3.432, 5.025], [0.199, 7.421, 7.538], [9.801, 2.784, 11.609], [10.389, 6.713, 20.195], [5.285, 5.107, 18.036], [4.901, 3.24, 22.298], [1.019, 3.242, 23.773], [6.5, 8.496, 19.724], [4.007, 6.695, 18.515], [6.316, 4.994, 21.815], [3.787, 4.989, 22.01], [3.461, -0.262, 23.821], [7.812, 4.845, 17.94], [7.564, 1.489, 23.399], [1.27, 4.979, 19.659], [9.038, 4.99, 22.01], [7.565, 8.488, 23.399], [5.25, 6.148, 14.577], [9.93, 8.238, 14.366], [9.311, 3.065, 16.185], [8.71, 6.738, 23.822], [6.27, 3.242, 23.77], [6.314, 1.492, 21.813], [3.91, 3.237, 18.305], [2.316, 8.487, 23.4], [2.762, 1.577, 18.071], [7.745, 3.287, 19.927], [2.315, 4.988, 23.401], [4.902, 6.74, 22.3], [10.378, 8.336, 18.215], [0.829, 5.626, 14.162], [2.315, 1.489, 23.398], [1.02, -0.258, 23.772], [10.446, 3.111, 20.042], [10.153, 3.24, 22.298], [10.152, 6.741, 22.299], [1.019, 6.744, 23.775], [1.065, 1.493, 21.815], [1.549, 0.264, 14.932], [2.393, 9.998, 19.41], [9.086, 6.71, 18.455], [6.569, 4.931, 19.705], [3.788, 8.488, 22.01], [0.777, 6.576, 16.442], [10.351, 1.46, 15.536], [8.711, -0.262, 23.821], [2.687, 4.979, 18.036], [9.169, 3.198, 18.269], [5.14, 3.318, 20.062], [3.46, 6.736, 23.823], [3.787, 1.491, 22.009], [7.692, 6.647, 19.915], [9.037, 8.49, 22.01], [4.059, -0.052, 18.37], [3.461, 3.239, 23.824], [2.374, 6.897, 19.649], [10.151, -0.26, 22.297], [4.936, 8.518, 18.415], [6.609, 1.545, 19.703], [10.604, 1.541, 17.867], [4.9, -0.26, 22.298], [6.269, -0.256, 23.771], [1.066, 4.994, 21.816], [9.038, 1.491, 22.009], [6.269, 6.743, 23.774], [1.092, 8.5, 19.77], [1.066, 8.493, 21.814], [2.446, 3.27, 19.826], [4.249, 0.877, 14.035], [7.566, 4.988, 23.4], [6.316, 8.493, 21.816], [5.187, 6.66, 20.197], [7.923, 1.57, 18.126], [8.711, 3.238, 23.823], [1.296, 1.502, 19.565], [9.954, 6.582, 15.16], [5.124, -0.142, 20.157], [7.598, -0.264, 19.913], [3.892, 9.953, 16.41], [8.569, 3.299, 13.378], [8.489, 6.744, 16.404], [4.533, 3.021, 13.864], [3.246, 10.021, 14.736], [8.403, 9.498, 13.628], [10.464, -0.195, 20.13], [9.029, -0.33, 18.155], [5.271, 1.589, 18.146], [3.561, 7.128, 16.613], [2.691, 5.56, 15.767], [6.481, 8.321, 13.577], [6.862, 5.198, 15.9], [6.582, 3.462, 14.605], [8.637, 5.271, 14.429], [5.816, 1.776, 11.709], [3.809, 8.359, 13.871], [7.747, 8.378, 18.151], [3.983, 3.613, 16.037], [9.274, -0.158, 16.008], [10.326, 4.98, 18.298], [9.016, 1.22, 14.003]]}, "run_times": ["melt and quench of 2 cells with the learned potential PET-MAD, 64 runs (169 atoms): 2,068 to 5,326 s each on 4 vCPUs (AMD EPYC, Intel Xeon).", "r²SCAN relaxation, 127 runs (169 atoms): 461 to 5,617 s each on 16 vCPUs (AMD EPYC, Intel Xeon).", "HSE06 single point, 4 runs (169 atoms): 771 to 1,297 s each on 16 vCPUs (AMD EPYC, Intel Xeon)."]}